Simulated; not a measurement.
{"formula": "Ca4Au10In3", "space_group": "Cmce", "property": "optical response and colour of a metal", "method": {"name": "r²SCAN", "program": "dft", "known_error": "In our tests on 21 metals, its reflectance near 633 nm missed the measured one by 4 percentage points in the median, but by 19 to 28 in copper, TiN and AuAl₂, and in an earlier test by 38 in VN."}, "notes": ["The spectrum is that of independent particles, without local fields or spin–orbit coupling. The free electrons' damping isn't calculated, but taken as 0.1 eV. The transitions between bands are smeared by 0.1 eV, and their lifetimes, which would smooth peaks and dips, are left out.", "A reflectance is a flat surface's at normal incidence, and the colour is that of its mirror reflection in daylight. They and ε are means over polarisations. The film is free-standing and has that mean ε, and the sunlight is AM1.5G. The sphere is far smaller than the wavelength, and a value for a range is a mean over photon energy.", "r²SCAN puts the filled d bands of Au too high, so any transitions from them begin too low, in a true metal by some tenths of an eV.", "The lowest plasmon is taken as the first energy at which ε₁ rises through zero with an ε₂ under 2, or under 5 if that zero is sharp. The strongest peak of energy loss can lie far higher. Over 8 eV ε₁ often grazes zero, so the plasmon can be many eV wide, and another zero could have counted. Its energy hasn't been tested against measurement."], "values": {"unscreened_plasma_energy_of_free_electrons_eV": 3.2, "least_unscreened_plasma_energy_over_polarisations_eV": 3.09, "polarisation_of_plasmon_and_onset": "none, as they are those of the mean ε", "lowest_plasmon_eV": 10.89, "interband_onset_eV": null, "reflectance_percent": {"450 nm": 65, "550 nm": 72, "633 nm": 75, "650 nm": 75}, "permittivity_at_633_nm": {"ε1": -17, "ε2": 17}, "interband_ε2": {"0.5 eV": 117, "0.75 eV": 86, "1 eV": 66, "1.25 eV": 46, "1.5 eV": 30, "2 eV": 16, "3 eV": 6.2, "5 eV": 5.0}, "plasmonic_quality_−ε1/ε2_at_633_nm": 1.0, "colour_CIELAB": {"L*": 88, "a*": 0, "b*": 5, "C*": 5}, "sunlight_absorbed_by_an_opaque_piece_percent": 27, "daylight_through_a_10_nm_film_percent": 28, "width_of_hyperbolic_range_eV": 0.0, "absorption_of_a_small_sphere_in_water_um2_per_um3": {"400 to 700 nm": 21, "700 to 1350 nm": 3.0}, "mean_interband_ε2_from_800_to_2500_nm": 65}, "structure": {"cell": {"a": 13.842, "b": 10.085, "c": 10.202}, "sites": [["Ca", "8d", 0.3042, 0, 0], ["Ca", "8f", 0, 0.1978, 0.2981], ["Au", "8f", 0, 0.0987, 0.5966], ["Au", "16g", 0.1421, 0.0247, 0.7936], ["Au", "16g", 0.1424, 0.206, 0.016], ["In", "4a", 0, 0, 0], ["In", "8e", 0.25, 0.2321, 0.25]], "relaxed_in": "r²SCAN", "starting_structure": "a measured one from the Crystallography Open Database"}, "ground_state": {"method": "r²SCAN", "program": "dft", "energy_above_hull_meV_per_atom": 0, "magnetic_order": "none"}, "notes_on_the_results": {"notes": ["The free electrons' plasma energy is 3.20 eV (3.2 along a, 3.1 along b and 3.3 along c). With the transitions between bands, the lowest plasmon lies at 10.89 eV, where the mean ε₁ rises through zero and ε₂, with the free electrons' part, is 1.4.", "The mean ε₂ of the transitions between bands is already over 1 at 0.3 eV, the lowest energy that is looked at, so no onset is given. A clear window, in which it stays under 1 just above the plasmon, is looked for only where the plasmon lies under 5 eV.", "At 633 nm, depending on the polarisation, it reflects 77% along a, 74% along b and 73% along c, a contrast of 5 points by the unrounded values.", "The absorption of a small sphere of it in water has no strong, clear peak between 0.5 and 5 eV, but rises to 84 μm² per μm³ by 5 eV. The sphere's plasmon needs ε₁ near −3.5 and a small ε₂.", "From 7.58 eV to 7.68 eV, ε₁ is negative for one polarisation and positive for another. But to count as hyperbolic it has to be larger in size than ε₂ in both, and no such range is 0.05 eV wide. Within that stretch it comes nearest at 7.64 eV, where ε is 0.02 + 2.9i along a, −0.52 + 3.1i along b and −0.42 + 3.0i along c."]}, "run_times": {"this_property": ["r²SCAN single point with independent-particle optics (34 atoms, 108 k-points, 512 bands, k·p interpolation between the k-points): 3.5 min on 16 vCPUs (AMD EPYC)."]}}